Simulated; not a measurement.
{"subject": "Segregation of Cu in place of Mo to the coincidence interface of tetragonal MoSi2(110) with two sheets of graphene", "series": ["Guests in place of Mo at the coincidence interface of tetragonal MoSi2(110) with two sheets of graphene, in which the guest changes", "Cu in place of Mo at the interfaces of MoSi2 (C11b), in which the other material or the faces that meet changes"], "method": "Plane-wave PAW r²SCAN+rVV10, at a cutoff of 450 eV, with no spin–orbit coupling, zero-point energy or entropy. The periodic cell has 124 sites and one guest for every 0.71 nm² of the interface, 9.0 Å from its images. Its size is fixed, and its second interface, whose atoms are held, is 14.6 Å away across the MoSi2. The learned potential PET-MAD proposed forms at the interface from 65 starts. r²SCAN+rVV10 relaxed 6 of those forms, mostly the likeliest to be lowest. The perfect crystal, in a cell of 81 sites, was searched likewise. Throughout, the perfect crystal included, the guest replaces one Mo atom. It may prefer another sort of site, which isn't compared here. A guest beside a vacancy wasn't tried, and a large one may lie lower there. Nor was it tried on the sites of the C or inside that, where it may lie lower. Relaxations ran to 0.015 eV/Å, looser than the program's default, on 6 k-points with a Gaussian smearing of 0.25 eV. Each energy is a single point on 36 k-points, at a smearing of 0.15 eV, with a search for lower electronic states, extrapolated to no smearing. In those the program solves a few k-points and interpolates to the rest, which isn't its default, and the search's trials take a coarser mesh. The other cells' meshes are about as dense. The other methods are such single points on r²SCAN+rVV10's lowest structures, scaled to their own volume of MoSi2: rev-vdW-DF2 (390 eV, lengths × 1.0065) and RPBE+D4 (390 eV, lengths × 0.9919). Neighbours are an element's atoms up to 1.25 times as far as its nearest. A segregation energy is a form's energy less that of the guest's lowest form in the perfect crystal, so a negative one means that the interface binds it. The perfect crystal's lowest form was also relaxed in r²SCAN in a cell of 432 sites. That changes its lowest energy by -0.04 eV in r²SCAN, -0.03 eV in RPBE and -0.04 eV in rev-vdW-DF2, and the segregation energies count from there. r²SCAN+rVV10 takes r²SCAN's change. RPBE+D4 takes RPBE's change. Whether the guest would dissolve or precipitate isn't tested.", "known_errors": "In our tests on 6 cases at interfaces, twice the area moved the lowest segregation energy by 0.04 eV on average (8% of the mean size, and at most 0.11 eV), and the change in the work of separation by 0.07 eV on average (8% of the mean size, and at most 0.18 eV). Harder searches on other potentials found a form over 0.05 eV lower, in the bulk or at the interface, in none of 20 random cases, and on the faces in 4 of 20. None of those tests had a compound wire or SiO2. In MoSi2 and WSi2 a defect's energy can converge slowly with the cell's size. So a weak binding's sign may differ at a lower coverage. ", "lab_check": "Too few measurements could be compared to pass or fail our segregation energies at interfaces. Against the only one, a loosely measured enthalpy at Al's interface with Al₂O₃, r²SCAN bound the guest too weakly, by 57% of the measured size.", "clean_interface": {"method": "r²SCAN+rVV10", "surface_cells_of_wire_and_partner": [4, 13], "angle_between_their_shortest_lattice_vectors_deg": 13.9, "wire_strain_percent": 0, "partner_principal_strains_percent": [2.1, 1.8], "wire_thickness_A": 14.6, "partner_thickness_A": 6.7, "wire_atoms_in_a_full_layer": 12, "wire_atoms_added_at_the_interface": 0, "wires_outer_layers": [{"atoms": 12, "spacing_from_the_partners_first_layer_A": 3.38}], "pairs_across_the_interface": {"Mo-C": {"shortest_A": 3.4}, "Si-C": {"shortest_A": 3.37}}, "work_of_separation_J_m2": 0.48, "work_of_parting_one_layer_within_the_wire_J_m2": 4.67, "found_by": "learned potentials' searches over translations and the number of the wire's formula units, with the lowest forms relaxed in r²SCAN+rVV10. The orientation and termination were chosen, and the interface was kept sharp."}, "in_the_perfect_crystal": [{"form": "in place of Mo", "r²SCAN+rVV10": {"site_without_the_guest": {"neighbours": "10 Si at a mean 2.60 Å and 4 Mo at a mean 3.20 Å", "Voronoi_volume_A3": 13.2}, "guest_to_neighbours_A": {"Si": [2.61, 2.61, 2.61, 2.61, 2.61, 2.61, 2.62, 2.62, 2.65, 2.65], "Mo": [3.21, 3.21, 3.22, 3.22]}, "guest_Voronoi_volume_A3": 13.5, "largest_move_of_the_host_A": 0.03, "guest_Bader_charge_e": 0.0}}], "at_the_interface": [{"form": "in place of Mo, 1.7 Å from the plane (the roomiest site)", "such_places_per_nm2": 1.42, "r²SCAN+rVV10": {"site_without_the_guest": {"neighbours": "8 Si at a mean 2.58 Å and 2 Mo at a mean 3.16 Å", "Voronoi_volume_A3": 15.9}, "guest_to_neighbours_A": {"Si": [2.4, 2.4, 2.63, 2.63, 2.63, 2.63, 2.65, 2.65], "Mo": [2.98, 2.98]}, "guest_Voronoi_volume_A3": 15.8, "largest_move_of_the_host_A": 0.16, "guest_Bader_charge_e": -0.21, "segregation_energy_eV": -2.91}}, {"form": "in place of Mo, 1.7 Å from the plane", "such_places_per_nm2": 1.42, "r²SCAN+rVV10": {"site_without_the_guest": {"neighbours": "8 Si at a mean 2.59 Å, 2 Mo at a mean 3.16 Å and 8 C at a mean 3.87 Å", "Voronoi_volume_A3": 15.9}, "guest_to_neighbours_A": {"Si": [2.4, 2.4, 2.62, 2.63, 2.63, 2.63, 2.65, 2.65], "Mo": [2.99, 2.99]}, "guest_Voronoi_volume_A3": 15.8, "largest_move_of_the_host_A": 0.13, "guest_Bader_charge_e": -0.21, "segregation_energy_eV": -2.86}}, {"form": "in place of Mo, 1.7 Å from the plane", "such_places_per_nm2": 1.42, "r²SCAN+rVV10": {"site_without_the_guest": {"neighbours": "8 Si at a mean 2.58 Å, 2 Mo at a mean 3.16 Å and 8 C at a mean 3.87 Å", "Voronoi_volume_A3": 15.9}, "guest_to_neighbours_A": {"Si": [2.4, 2.4, 2.63, 2.63, 2.63, 2.64, 2.65, 2.65], "Mo": [2.99, 2.99]}, "guest_Voronoi_volume_A3": 15.8, "largest_move_of_the_host_A": 0.14, "guest_Bader_charge_e": -0.21, "segregation_energy_eV": -2.85}}, {"form": "in place of Mo, 1.7 Å from the plane", "such_places_per_nm2": 1.42, "r²SCAN+rVV10": {"site_without_the_guest": {"neighbours": "8 Si at a mean 2.58 Å, 2 Mo at a mean 3.16 Å and 8 C at a mean 3.90 Å", "Voronoi_volume_A3": 15.8}, "guest_to_neighbours_A": {"Si": [2.4, 2.4, 2.62, 2.62, 2.63, 2.64, 2.66, 2.66], "Mo": [2.99, 2.99]}, "guest_Voronoi_volume_A3": 15.8, "largest_move_of_the_host_A": 0.13, "guest_Bader_charge_e": -0.21, "segregation_energy_eV": -2.83}}, {"form": "in place of Mo, 3.9 Å from the plane (the tightest site)", "such_places_per_nm2": 1.42, "r²SCAN+rVV10": {"site_without_the_guest": {"neighbours": "10 Si at a mean 2.60 Å and 4 Mo at a mean 3.17 Å", "Voronoi_volume_A3": 13.1}, "guest_to_neighbours_A": {"Si": [2.57, 2.57, 2.6, 2.6, 2.61, 2.61, 2.62, 2.62, 2.66, 2.66], "Mo": [3.08, 3.11, 3.19, 3.2]}, "guest_Voronoi_volume_A3": 13.3, "largest_move_of_the_host_A": 0.08, "guest_Bader_charge_e": 0.0, "segregation_energy_eV": -0.22}}], "lowest_form": {"segregation_energy_eV": {"r²SCAN+rVV10": -2.91, "rev-vdW-DF2": -2.68, "RPBE+D4": -2.7}, "agreement": "The methods agree on the sign. In r²SCAN+rVV10, rev-vdW-DF2 and RPBE+D4 the interface binds the guest. They span 0.23 eV, or 8% of the largest."}, "cohesion": {"method": "The cell is parted between its two materials by 13 Å of vacuum, with a dipole correction, and relaxed. The change in the work of separation is the guest's energy on the faces less that in its lowest form at the interface (Rice and Wang's measure), so a positive one strengthens it and a negative one embrittles it. This is ideal brittle parting, with no plasticity, and it matters only as far as the guest gathers there. r²SCAN+rVV10 relaxed 1 of the potential's forms on the faces. The two materials stay joined at the cell's second interface.", "lab_check": "This sort missed its lab check, of the sign of a guest's effect on adhesion. With the guest in the lowest form that counted on either face, r²SCAN (in some cases r²SCAN+rVV10) had the right sign in 12 of 13 cases where it lowers a measured adhesion, and in 6 of 11 where it raises one (3 of 11 before we found values on oxides' faces unsound, and stopped counting them). With the guest kept on the wire's face those were 9 of 13 and 9 of 11. Most of the measurements are loose, and a bare face can be far more reactive than a real one.", "with_the_guest_on_the_face_of_the_wire": {"form": "in place of Mo, 0.3 Å beneath the outermost plane of the face of MoSi2, though open to the vacuum", "r²SCAN+rVV10": {"site_without_the_guest": {"neighbours": "8 Si at a mean 2.58 Å and 2 Mo at a mean 3.15 Å"}, "guest_to_neighbours_A": {"Si": [2.4, 2.4, 2.64, 2.64, 2.64, 2.64, 2.65, 2.65], "Mo": [2.98, 2.98]}, "largest_move_of_the_host_A": 0.15, "guest_Bader_charge_e": -0.22, "change_in_work_function_eV": 0.29, "segregation_energy_eV": -3.12}, "change_in_work_of_separation_eV_per_guest": {"r²SCAN+rVV10": -0.21, "rev-vdW-DF2": -0.16, "RPBE+D4": -0.29}, "at_this_coverage": {"r²SCAN+rVV10": {"J_m2": -0.05, "percent_of_the_clean_work": -9.9}}, "agreement": "The methods agree on the sign. In r²SCAN+rVV10, rev-vdW-DF2 and RPBE+D4 it lowers the work of this parting, which may not be the easiest. They span 0.13 eV, or 45% of the largest."}, "with_the_guest_on_the_face_of_the_other_material": "No form there counted, so there's no value, though that parting may be the easier one."}, "structure": {"about": "The lowest form at the interface, relaxed in r²SCAN+rVV10, in Å, from the guest outwards. The interface is normal to z.", "cell": [[9.019, 0.0, 0.0], [4.488, 7.823, 0.0], [0.143, -0.216, 21.327]], "atoms": "Cu 0.00 0.00 0.00; Si 1.12 0.65 -2.02; Si -1.12 -0.65 -2.02; Si 0.04 -2.61 0.31; Si 2.24 -1.34 0.32; Si -0.05 2.61 0.31; Si -2.24 1.34 0.32; Si 2.27 1.32 0.33; Si -2.28 -1.32 0.33; Mo 1.12 -1.94 -1.97; Mo -1.13 1.94 -1.97; C 0.28 -1.17 3.73; Si 3.40 -0.65 -1.92; Si 1.13 3.27 -1.92; Si -3.40 0.65 -1.92; C -1.11 -0.77 3.72; Si -1.13 -3.27 -1.92; C 1.32 -0.17 3.73; C 0.97 1.24 3.73; C -1.45 0.64 3.72; C -0.42 1.64 3.72; Mo 0.00 0.00 -4.23; Mo 3.35 1.94 -1.94; Mo -3.36 -1.94 -1.94; Mo 4.51 0.01 0.24; Mo -2.25 -3.91 0.23; Mo 2.26 -3.91 0.22; C 0.63 -2.57 3.73; C 2.71 -0.57 3.73; C -2.14 -1.77 3.72; C 2.01 2.24 3.73; C -2.84 1.04 3.71; C -0.77 3.04 3.72; Si -0.01 2.60 -4.21; Si -2.25 1.30 -4.21; Si 2.25 -1.31 -4.21; Si 0.01 -2.61 -4.21; Si 2.27 1.31 -4.22; Si -2.27 -1.32 -4.22; Si 4.47 2.60 0.36; C 2.02 -2.98 3.73; C -0.40 -3.58 3.73; Si -4.48 -2.59 0.36; C -1.79 -3.18 3.71; C 3.06 -1.97 3.73; C 3.75 0.43 3.72; C -3.53 -1.37 3.72; C -3.88 0.03 3.71; C 3.40 1.84 3.73; C 1.66 3.64 3.71; C -2.16 3.44 3.72; Mo 2.24 3.91 -4.20; Mo -2.27 3.91 -4.19; Mo -4.51 0.00 -4.20; C -4.57 -2.37 3.73; C 4.43 2.84 3.73; Si 1.12 0.64 -6.47; Si -1.12 -0.66 -6.47; Si 4.49 2.60 -4.20; Si -4.49 -2.61 -4.20; C -4.22 -3.78 3.72; Si 5.64 3.27 -1.91; Si -5.64 -3.27 -1.91; Mo -1.13 1.95 -6.46; Mo 1.13 -1.97 -6.46; C -0.08 0.39 7.01; C -1.12 -0.61 7.00; C 1.31 -0.01 7.01; C -0.43 1.80 7.03; Si 1.13 3.26 -6.46; Si -3.39 0.64 -6.46; C 5.82 2.44 3.72; Si 3.39 -0.66 -6.46; Si -1.13 -3.27 -6.46; C -0.77 -2.01 7.01; C 1.66 -1.41 7.03; C -2.51 -0.21 7.00; C 2.34 1.00 7.01; C 0.62 -2.42 7.03; Mo 3.38 1.95 -6.46; Mo -3.38 -1.96 -6.46; C -1.82 2.20 7.02; C 0.61 2.80 7.02; C -2.86 1.19 7.00; C 1.99 2.40 7.00; C -1.80 -3.02 7.01; C 3.05 -1.81 7.01; C -3.55 -1.21 7.02; C 3.73 0.59 7.01; C 0.97 -3.82 7.00; C 4.08 -0.81 7.01; C -3.19 -2.61 7.03; C -2.17 3.60 6.99; C 3.03 3.40 6.99; C 4.77 1.60 7.00; Mo 0.00 -0.01 -8.70; C 4.42 3.00 6.99; C -4.23 -3.62 7.02; Si -0.02 2.59 -8.74; Si -2.24 1.30 -8.74; Si 0.02 -2.61 -8.74; Si 2.24 -1.33 -8.74; Si 2.27 1.30 -8.74; Si -2.27 -1.33 -8.75; Si 5.64 3.26 -6.46; Si -5.64 -3.27 -6.46; C -5.62 -3.22 7.00; Mo 2.24 3.90 -8.70; Mo -4.51 -0.01 -8.70; Mo -2.26 3.90 -8.70; Si 4.49 2.59 -8.74; Si -4.49 -2.61 -8.74; Si -0.95 -0.86 10.36; Si 1.24 0.41 10.37; Mo -0.99 1.73 10.42; Mo 1.27 -2.18 10.42; Si -3.26 0.40 10.37; Si 1.29 3.05 10.37; Si -1.00 -3.51 10.38; Si 3.56 -0.87 10.37; Mo -3.23 -2.19 10.42; Mo 3.53 1.72 10.43; Si -5.52 -3.50 10.36; Si 5.80 3.05 10.38"}, "run_times": ["r²SCAN+rVV10 stresses of the perfect crystal, for its lattice, in the DFT code (3 atoms): 45 s on 16 vCPUs (AMD EPYC).", "relaxations with the learned potential PET-MAD, which propose the guest's sites, 3 runs (81 to 124 atoms): 75 to 165 s each on 16 vCPUs (AMD EPYC, Intel Xeon).", "r²SCAN+rVV10 relaxation, 13 runs (81 to 124 atoms): 80 to 762 s each on 8 vCPUs (AMD EPYC, AMD EPYC 9755, Intel Xeon, Intel Xeon 6975P-C).", "r²SCAN+rVV10 single point, with a search for lower electronic states, in the DFT code, 8 runs (81 to 124 atoms): 248 to 834 s each on 8 vCPUs (AMD EPYC, AMD EPYC 9755, Intel Xeon 6975P-C).", "rev-vdW-DF2 stresses of the perfect crystal, for its lattice, in the DFT code (3 atoms): 36 s on 16 vCPUs (Intel Xeon).", "rev-vdW-DF2 single point, with a search for lower electronic states, in the DFT code, 7 runs (81 to 124 atoms): 104 to 443 s each on 8 vCPUs (AMD EPYC, AMD EPYC 9755, Intel Xeon).", "RPBE+D4 stresses of the perfect crystal, for its lattice, in the DFT code (3 atoms): 41 s on 16 vCPUs (AMD EPYC).", "RPBE+D4 single point, with a search for lower electronic states, in the DFT code, 5 runs (81 to 124 atoms): 147 to 525 s each on 8 vCPUs (AMD EPYC, AMD EPYC 9755, Intel Xeon, Intel Xeon 6975P-C).", "r²SCAN+rVV10 single point, with a search for lower electronic states, in the DFT code (124 atoms): 36 s on one H200.", "r²SCAN+rVV10 single point, with a search for lower electronic states, in the DFT code (124 atoms): 43 s on one H100.", "rev-vdW-DF2 single point, with a search for lower electronic states, in the DFT code, 3 runs (124 to 432 atoms): 23 to 36 s each on one H100.", "RPBE+D4 single point, with a search for lower electronic states, in the DFT code (124 atoms): 22 s on one H100.", "r²SCAN relaxation (81 atoms): 126 s on 8 vCPUs (Intel Xeon).", "r²SCAN single point, with a search for lower electronic states, in the DFT code, 2 runs (81 atoms): 231 to 467 s each on 8 vCPUs (AMD EPYC, Intel Xeon).", "PBEsol stresses of the perfect crystal, for its lattice, in the DFT code (3 atoms): 20 s on 16 vCPUs (AMD EPYC).", "PBEsol single point, with a search for lower electronic states, in the DFT code, 2 runs (81 atoms): 82 to 170 s each on 8 vCPUs (AMD EPYC).", "RPBE stresses of the perfect crystal, for its lattice, in the DFT code (3 atoms): 19 s on 16 vCPUs (AMD EPYC).", "RPBE single point, with a search for lower electronic states, in the DFT code, 2 runs (81 atoms): 97 to 112 s each on 8 vCPUs (AMD EPYC).", "r²SCAN relaxation (432 atoms): 20 s on one H100.", "r²SCAN single point, with a search for lower electronic states, in the DFT code, 2 runs (432 atoms): 64 to 69 s each on one H100.", "PBEsol single point, with a search for lower electronic states, in the DFT code, 2 runs (432 atoms): 31 to 38 s each on one H100.", "RPBE single point, with a search for lower electronic states, in the DFT code, 2 runs (432 atoms): 32 to 33 s each on one H100."]}